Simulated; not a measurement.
{"film": "amorphous Ga–Zn oxide (Ga:Zn = 1:2)", "defect": "an oxygen vacancy", "series": "Oxygen vacancies in amorphous Ga–Zn oxide (Ga:Zn = 1:2), from site to site", "method": "Plane-wave PAW DFT in our DFT code, at the one k-point (¼, ¼, ¼) and at the film's own fixed lattice. r²SCAN found the structures, with the middle of a smooth cutoff at 330 eV in the searches and then at 540 eV. HSE06, DD-PBE0 and HISS are single points at those structures, at 510 eV. DD-PBE0 has 1/ε∞ = 0.302 of exact exchange, by the film's calculated ε∞, and HISS is a double range-separated hybrid. An even number of electrons was relaxed without spin, and then tested for a lower magnetic state in r²SCAN, but in the hybrids only at saddles with a narrow gap. \"HSE06, relaxed\" is no single point, but has each structure converged again in HSE06. At each charge DFT relaxed starting structures about the site, and for a full shell that stayed there a learned potential proposed more. The lowest form at the site was taken, which needn't be the lowest in the cell. Where hops were searched, it then settled, step by step, into any lower minimum that it reaches with its electrons kept, either over less than 0.2 eV or, if that minimum is no hop away, by a way no higher than its lowest hop. Values are for the settled form unless they say otherwise. A vacancy lies at that O site of the perfect film which is left over when all O are matched to those by the least movement, so it can move while trapped electrons stay on some of the same metals. An ionised one often settles at another site, and its main level then includes that move. Annealing, which wasn't done, would let an ionised one find lower sites and the glass close up further about it, and so raise its levels. A formation energy has the Fermi level at the conduction edge, counts O from ½O₂ and H from ½H₂ at rest, and has Kumagai and Oba's correction for a charge's images. A level (q/q′) is the Fermi level at which those charges tie. Levels are counted from the same method's conduction edge in the perfect cell, with its atoms at rest, so a negative one is in the gap and a positive one in the band. That edge is at Γ, from a 2×2×2 mesh. Electrons that spread over more than a quarter of the atoms are the band's, and give no value. Atoms' shares and charges, lengths and harmonic wavenumbers are r²SCAN's. A free energy adds the ideal gas and three modes for each atom that comes or goes, and no other change in the film's vibrations or edges. To see whether the glass itself had relaxed, each full shell's form was undone, with any missing O put back in the best of up to 25 holes. A form one hop away wasn't, and may include such a gain. It's the end of one of the lowest few hops, and others may end lower. In, Ga and Zn count as bonded to O within 2.65, 2.35 and 2.5 Å, and to H within 2.45, 2.2 and 2.25. A bond to O is broken or made if it passes that by 0.15 Å on both sides. Coordinates are in Å from the O, the vacant site, the H or the middle of two H.", "film's_making": "The film is modelled by 7 cubic, periodic and stoichiometric cells of 156 atoms, with no surface and no hydrogen of their own. A learned potential cooled each from a melt, at 30 K/ps from 1,900 to 700 K, at no pressure. Most compositions were cooled more slowly, but those like this one then tend to crystallise. 1 more of this film's cells was dropped for beginning to crystallise. r²SCAN relaxed the cells to zero pressure, though a cube keeps a shear stress of about 1 GPa, and aged them: it put a vacancy (neutral, and +2) or a proton at each O, or a hydride beside each metal atom, relaxed, undid that and relaxed again, and kept any form that was over 0.04 eV lower with no O–O or metal–metal bond. A wider search can still find lower ones. A sputtered or ALD film isn't made so, and its structure may differ.", "known_errors": "At 34 sites r²SCAN's search was repeated with twice the effort and another seed. Of their 60 forms, 49 kept their energy within 0.05 eV. Seven came out lower, by up to 0.4 eV (about 30% of r²SCAN's gap), and four higher, by up to 0.75. Forms in five compositions were relaxed again in cells eight times as large, in r²SCAN at the lower cutoff and with no new search. Some bare vacancies then gave their electrons to the band, and fell by 0.4 to 1.5 eV (30% of r²SCAN's gap or more), so the small cell can hold forms that a film wouldn't. They were all three neutral ones whose filled level lay within 0.3 eV of the conduction edge, three of 13 from there to 0.7, and seven of nine at +1 within 0.6, but none of 13 deeper forms. With electrons kept at the defect, 39 levels moved by 0.05 eV (root mean square; 4% of that gap), and 81 formation energies by 0.06, but 20 others, in which more than five atoms move over 0.5 Å, by 0.18 (15%). At the same structures, 16 r²SCAN levels differed in VASP by 0.04 eV, and 40 formation energies by 0.07 (root mean squares; 3 and 5% of the gap). From each method's conduction edge, 29 levels lay on average 0.57 eV higher in r²SCAN than in the RPA with G₀W₀'s edge, and 0.40 higher in HSE06 (19 and 14% of G₀W₀'s gap). DD-PBE0's and HISS's differed from the RPA's by 2 and 5% of it (root mean squares), though their gaps are 17% wider. Where the ionised vacancy barely stays at its site, how far it settles depends on the search. ", "lab_check": "We found no measured thermodynamic level or formation energy of this defect in an amorphous film, so those and their trends with composition are unchecked. In crystalline ZnO, each method makes the vacancy deep, with no stable +1 charge, as is observed. Its filled level's depth there was 32% (1.0 eV) less than its absorption peak's energy in HSE06, which misses our bar of 0.8 eV, and 9 to 11% less in DD-PBE0 and HISS. With no bar set, 53 neutral vacancies' filled levels in amorphous InGaZnO₄ were compared with the mean optical depths of states in two sorts of transistor, which were put down to vacancies only by comparison with DFT. On average HSE06's were 17 and 31% too shallow, DD-PBE0's 36 and 13% too deep, and HISS's within 15%. HSE06's gap of amorphous InGaZnO₄ is 21% under measured ones, and DD-PBE0's and HISS's are 8 to 9% over.", "cell": {"atoms": "Ga24 Zn48 O84", "side_Å": 12.54, "film's_density_g/cm³": 5.14}, "site": "cell 6, site 147 (GaZn2), an O that was chosen at random, apart from its cell's others", "that_O_in_the_perfect_film": {"its_metals_(and_how_many_O_each_has)": "Ga at 1.81 Å (4 O), Zn at 1.94 Å (4 O), Zn at 1.96 Å (4 O)", "Bader_charge_e": -1.3, "electron's_potential_energy_over_the_mean_at_O_eV": 0.15, "atoms_within_3.5_Å_xyz": "O 0.00 0.00 0.00; Ga 0.64 -1.52 -0.74; Zn -0.16 0.48 1.87; Zn -1.86 0.50 -0.37; O -1.98 1.30 1.42; O 2.16 -1.76 0.28; O 1.06 -1.34 -2.57; O -0.68 -2.82 -1.05; O -2.93 -1.05 -0.38; O 2.72 1.60 0.25; Ga 3.15 -0.15 0.78; Zn -0.44 2.65 -1.97; O -2.21 1.89 -1.66; O 0.29 2.33 2.45; Zn 1.52 2.89 1.02; O -0.13 3.47 0.08; Ga -2.34 -2.56 0.48; O -0.34 -0.68 3.42"}, "cell's_gap_eV": {"r²SCAN": 1.54, "HSE06": 2.76, "DD-PBE0": 3.98, "HISS": 3.66, "HSE06, relaxed": 2.77}, "calculated_static_permittivity_in_the_correction": 10.6, "charges": [{"charge": "+2", "starting_structures": "28, of which 2 went to another place or bonding", "film's_change": {"furthest_move": "O by 1.51 Å", "move_over_0.5_Å": "5 O, 1 Ga and 2 Zn", "bonds_broken": "1 Ga–O and 1 Zn–O", "bonds_made": "2 Ga–O and 4 Zn–O"}, "atoms_within_3.5_Å_xyz": "O 1.22 -0.73 0.52; Zn 0.05 0.32 1.82; Ga 0.37 -1.73 -0.73; O -1.46 -1.28 -0.40; Zn -2.07 0.46 -0.48; O -1.79 1.09 1.29; O 0.92 -1.28 -2.52; Ga 2.99 -0.02 0.83; O 0.31 2.20 2.41; O 2.77 1.75 0.28; O -2.33 1.82 -1.70; O -0.17 3.44 0.08; Zn -0.58 2.62 -2.16; Zn 1.49 2.95 1.03", "formation_energy_eV": {"r²SCAN": 4.08, "HSE06": 4.48, "DD-PBE0": 5.62, "HISS": 5.71, "HSE06, relaxed": 4.51}, "of_which_the_images'_correction_in_r²SCAN_eV": 0.46}, {"charge": "+1", "starting_structures": "3, of which 2 gave electrons to the conduction band", "trapped_electrons": {"of_the_highest_filled_level": "Ga with 3 O has 22% (and gains 0.48 e), Zn with 3 O has 17% (and gains 0.24 e)", "closest_of_those_metals": "Ga–Zn at 2.79 Å, against 3.24 in the perfect film"}, "film's_change": {"furthest_move": "Zn by 0.56 Å", "move_over_0.5_Å": "1 Zn", "bonds_made": "1 Zn–O"}, "trapped_electrons'_Kohn–Sham_level_eV": {"r²SCAN": -1.57, "HSE06": -2.42, "DD-PBE0": -3.56, "HISS": -3.14, "HSE06, relaxed": -2.24}, "formation_energy_eV": {"r²SCAN": 4.78, "HSE06": 4.97, "DD-PBE0": 5.59, "HISS": 5.74, "HSE06, relaxed": 4.98}, "of_which_the_images'_correction_in_r²SCAN_eV": 0.16}, {"charge": "0", "starting_structures": "31, of which 9 gave electrons to the conduction band", "trapped_electrons": {"of_the_highest_filled_level": "Ga with 3 O has 16% (and gains 0.71 e), Zn with 3 O has 14% (and gains 0.41 e)", "closest_of_those_metals": "Ga–Zn at 2.47 Å, against 3.24 in the perfect film"}, "film's_change": {"furthest_move": "Zn by 0.47 Å"}, "atoms_within_3.5_Å_xyz": "Ga 0.44 -1.25 -0.68; Zn -1.42 0.36 -0.36; Zn -0.12 0.51 2.00; O 2.00 -1.64 0.29; O -1.84 1.25 1.36; O 1.03 -1.28 -2.52; O -2.85 -0.94 -0.29; O -0.69 -2.80 -1.00; O 2.63 1.58 0.22; O -2.12 1.77 -1.58; Ga 3.11 -0.14 0.79; Zn -0.45 2.65 -2.05; O 0.33 2.35 2.46; Ga -2.32 -2.54 0.47; Zn 1.54 2.95 1.01", "trapped_electrons'_Kohn–Sham_level_eV": {"r²SCAN": -1.41, "HSE06": -2.24, "DD-PBE0": -3.34, "HISS": -2.88, "HSE06, relaxed": -2.2}, "formation_energy_eV": {"r²SCAN": 3.67, "HSE06": 3.51, "DD-PBE0": 3.61, "HISS": 3.92, "HSE06, relaxed": 3.5}, "a_lower_form_one_hop_away": {"hop": "the vacancy moves", "barrier_in_r²SCAN_eV": 1.71, "formation_energy_eV": {"r²SCAN": 3.35, "HSE06": 3.23, "DD-PBE0": 3.36, "HISS": 3.71, "HSE06, relaxed": 3.2}}}], "level_(+2/0)_from_the_conduction_edge_eV": {"r²SCAN": -0.2, "HSE06": -0.49, "DD-PBE0": -1.01, "HISS": -0.89, "HSE06, relaxed": -0.5}, "that_level_with_the_lower_forms_one_hop_away_eV": {"r²SCAN": -0.36, "HSE06": -0.63, "DD-PBE0": -1.13, "HISS": -1.0, "HSE06, relaxed": -0.66}, "stable_charge_at_the_conduction_edge,_before_any_hop": {"r²SCAN": "0", "HSE06": "0", "DD-PBE0": "0", "HISS": "0", "HSE06, relaxed": "0"}, "those_methods_agree_on_it": true, "levels_with_every_charge_at_the_chosen_site_eV": {"(+2/+1)": {"r²SCAN": 0.7, "HSE06": 0.49, "DD-PBE0": -0.03, "HISS": 0.03, "HSE06, relaxed": 0.47}, "(+1/0)": {"r²SCAN": -1.11, "HSE06": -1.47, "DD-PBE0": -1.98, "HISS": -1.82, "HSE06, relaxed": -1.47}}, "correlation_energy_U_there,_the_second_electron's_level_less_the_first's_eV": {"r²SCAN": -1.81, "HSE06": -1.96, "DD-PBE0": -1.94, "HISS": -1.85, "HSE06, relaxed": -1.94}, "notes": ["At charge +2, the film doesn't go back once the defect is undone, but in r²SCAN stays 0.29 eV over where it began.", "At charge +1, the program warns of unconfirmed_state in HSE06, DD-PBE0, HISS and relaxed HSE06."], "note_on_the_runs": "A run of rough relaxations has up to four, with the time of all and the steps of the longest.", "run_times": ["rough r²SCAN relaxations of a search, in our DFT code, 27 runs (155 to 156 atoms): 71 to 1,338 s each on 4 vCPUs (AMD EPYC, Intel Xeon).", "relaxations with a learned potential, and not DFT, 2 runs (155 atoms): 4 to 5 s each on one shared H100.", "r²SCAN relaxation and single point, in our DFT code, 5 runs (155 to 156 atoms): 165 to 1,118 s each on 8 vCPUs (AMD EPYC, Intel Xeon).", "single points in HSE06, DD-PBE0, HISS, with the search for lower states, in our DFT code, 4 runs (155 to 156 atoms): 41 to 124 s each on one H100.", "HSE06 relaxation and single point, in our DFT code, 4 runs (155 to 156 atoms): 24 to 52 s each on one H100.", "the molecule O₂ in each method, in our DFT code (2 atoms): 43 s on one H200.", "r²SCAN force constants by finite differences, in our DFT code (156 atoms): 197 s on 8 vCPUs (AMD EPYC).", "single points in r²SCAN, HSE06, DD-PBE0, HISS, with the search for lower states, in our DFT code (156 atoms): 105 s on one H100.", "single points in HSE06, with the search for lower states, in our DFT code (156 atoms): 33 s on one H100."]}